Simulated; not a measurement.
{"formula": "Ca2(C2O4)Cl2·2H2O", "space_group": "C2/m", "property": "point defect", "of": {"defect": "C vacancy"}, "method": {"name": "HSE06 supercell at one k-point, with the atoms held where r²SCAN left them after a search in PBEsol, and corrected for its size", "program": "VASP 6.6.1, with our DFT code for the band gap and the permittivities, and pydefect 0.10.1 for the correction"}, "notes": ["Charges from +2 to −2 were calculated, in a supercell of 64 atoms whose images lie 9.8 Å apart. There, at one mean-value k-point, away from Γ, VASP relaxed 15 defect structures with PBEsol, and then, with r²SCAN, the best at each charge that the defect held. A relaxation stops, often at its first step in the second functional, once it is predicted to gain under 4 meV more in the first or 8 meV in the second, and that gain is counted. One that runs out of steps may have up to 50 meV left. The size correction (after Kumagai and Oba) uses a static permittivity of 5.9 to 6.7 by axis.", "Only the nearest neighbours are listed, so longer bonds may be left out.", "The remaining notes are on the crystal's structure and ground state.", "The gap in r²SCAN is typically 20 to 30% too narrow, by our tests."], "caution": "Some of these results are doubtful; see the notes after them.", "structure": {"cell": {"a": 9.779, "b": 7.346, "c": 6.931, "beta": 130.84}, "sites": [["Ca", "4i", 0.1364, 0, 0.8866], ["H", "8j", 0.0903, 0.2722, 0.5282], ["C", "4g", 0, 0.3942, 0], ["O", "4h", 0, 0.1895, 0.5], ["O", "8j", 0.1108, 0.3178, 0.9916], ["Cl", "4i", 0.2362, 0, 0.3784]], "relaxed_in": "r²SCAN", "starting_structure": "a measured one from the Crystallography Open Database"}, "values": {"host_band_gap_eV": 5.26, "stable_charges": null, "transition_levels": [{"charges": "+1/0", "above_valence_band_eV": 1.45, "below_conduction_band_eV": 3.8}, {"charges": "0/-2", "above_valence_band_eV": null, "below_conduction_band_eV": null}]}, "ground_state": {"method": "r²SCAN", "program": "our DFT code", "energy_above_hull_meV_per_atom": 2, "magnetic_order": "none"}, "notes_on_the_results": {"notes": ["VASP then ran HSE06 on five of the defect's structures and on the perfect cell, with the atoms held. Those are the states that were stable in r²SCAN or might become so, and the hybrid hasn't tested any other charge. The valence-band top is the perfect cell's highest level, moved by r²SCAN's step from its k-point to the true top, and the gap of 5.3 eV is HSE06's by our DFT code.", "The study in r²SCAN has these doubts. At a charge of −2, but for the move of the conduction-band bottom to HSE06's, electrons are bound hardly more deeply than in the perfect crystal, if at all, and may lie on the host. So that charge isn't counted. Whether a charge more negative than 0 is stable isn't known, since that turns on an energy that this method can't give. The hybrid ran only on its structures, so a level beside a charge of −2 isn't settled here either.", "As the Fermi level rises through the gap, the defect's charge seems to go from +1 to 0, then −2. (+1/0) lies 1.45 eV above the valence-band top and 3.80 eV below the conduction-band bottom. (0/−2) isn't settled, and came out 3.83 eV above the valence-band top and 1.43 eV below the conduction-band bottom. It takes more than one electron at once (negative U), and there the charge −1 lies 0.15 eV higher.", "Counting from the valence-band top, the study from r²SCAN's energies, in the same gap, has (+1/0) at 1.43 eV; (0/−2) at 3.74 eV. Not all of that study's levels are settled.", "At a charge of 0, one O atom nearby moves 1.3 Å, into the empty site, and then has 1 C at 1.36 Å and 1 O at 1.45 Å. At a charge of +1, with one unpaired electron and 94% of the atoms' spin on two O, one O atom nearby moves 1.2 Å, into the empty site, and then has 1 O at 1.32 Å and 1 C at 1.52 Å. At a charge of −2, one Ca atom nearby moves 1.3 Å towards the site, and then has 4 O at 2.19 to 2.66 Å, while one other Ca atom moves 0.7 Å towards the site, and one C and one O have formed a bond of 1.30 Å.", "HSE06 often makes so wide a gap too narrow, by a few tenths of an eV or, in the widest, by over 2 eV, so levels may lie further from one edge or both than is given, and one just inside the true gap may be missed."], "on_the_method": {"known_error": "This sort of defect wasn't checked systematically, but donors' levels deeper than 0.1 eV were 0.3 eV from measured ones on average, and anion vacancies' 0.5 eV."}}, "run_times": {"this_property": ["Our DFT code, r²SCAN single point (16 atoms, 45 k-points): 8 s on 4 vCPUs (AMD EPYC).", "Our DFT code, HSE06 single point with band energies (16 atoms, 3×3×3 k-mesh, bands at 5 k-points): 40 s on 16 vCPUs (AMD EPYC).", "Our DFT code, r²SCAN single point with band energies (16 atoms, 100 k-points, bands at 4 k-points): 12 s on 4 vCPUs (AMD EPYC).", "Our DFT code, r²SCAN DFPT Γ-point phonons, permittivity and Born charges with their ground state (16 atoms, 45 k-points, further k-points of its own for the field's response): 18 s on 16 vCPUs (AMD EPYC).", "pydefect, finite-size charge corrections, 20 runs: 2 to 4 s each on 4 vCPUs, summing to 53 s.", "Its runs, timed or not, include those on the perfect crystal, and the semilocal search for the defect's structures."]}}